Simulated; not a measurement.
{"formula": "NaBN2H6", "space_group": "P2_1/c", "property": "refractive index and optical absorption", "method": {"name": "r²SCAN by independent particles, moved to HSE06's gap, without excitons, local fields, phonons or spin–orbit coupling", "program": "dft", "known_error": "In our tests on 54 crystals with direct gaps over 1.2 eV, it missed the refractive index measured below the gap by 3% on average, while Abbe numbers were about a quarter too high, and absorption near the edge was often only half the measured."}, "notes": ["Coordinates of k are in the reciprocal axes of the conventional cell.", "The remaining notes are on the crystal's structure and ground state.", "The gap in r²SCAN is typically 20 to 30% too narrow, by our tests."], "values": {"refractive_index_at_long_wavelengths": 1.56, "electronic_permittivity": 2.44, "refractive_index_at_589_nm": 1.58, "refractive_index_at_589_nm_by_polarisation": {"at 20° from c": 1.56, "along b": 1.57, "at 46° from a": 1.6}, "birefringence_at_long_wavelengths": 0.041, "birefringence_at_589_nm": 0.041, "abbe_number": 46, "onset_of_direct_absorption_at_1_per_μm_eV": 5.88, "onset_above_band_gap_eV": 0.03, "onset_of_direct_absorption_at_10_per_μm_eV": 6.51, "direct_absorption_at_589_nm_per_μm": 0, "efficiency_of_an_ideal_solar_cell_0.5_μm_thick_by_direct_absorption_percent": 0.0}, "structure": {"cell": {"a": 5.032, "b": 7.804, "c": 10.152, "beta": 116.59}, "sites": [["Na", "4e", 0.1423, 0.0921, 0.3278], ["B", "4e", 0.1556, 0.737, 0.9589], ["N", "4e", 0.0693, 0.6936, 0.5756], ["N", "4e", 0.3103, 0.6005, 0.692], ["H", "4e", 0.0652, 0.1775, 0.6453], ["H", "4e", 0.0989, 0.1074, 0.9686], ["H", "4e", 0.2671, 0.6498, 0.4117], ["H", "4e", 0.3427, 0.6228, 0.0126], ["H", "4e", 0.4298, 0.6872, 0.7713], ["H", "4e", 0.452, 0.5575, 0.652]], "relaxed_in": "r²SCAN", "starting_structure": "a measured one from the Crystallography Open Database"}, "ground_state": {"method": "r²SCAN", "program": "dft", "energy_above_hull_meV_per_atom": 218, "magnetic_order": "none"}, "notes_on_the_results": {"notes": ["Every transition is moved up by 0.96 eV, which makes the least direct gap 5.86 eV, as in HSE06. That is also its band gap, to within 0.02 eV.", "The transition across r²SCAN's least direct gap, at a point near k = (0.25, 0, −0.36), is weak: its Kane energy 2|p|²/m is 0.36 eV, as a mean over polarisations. The first transition at that point whose mean Kane energy is 1 eV or more lies 1.32 eV higher.", "Some polarisation reaches 1 per μm at 5.86 eV, and at 6.25 eV all of them do, a spread of 0.39 eV. The first polarisation lies along b and the last at 41° from c, 90° apart.", "Up to 13 eV, the mean ε₂, smoothed, has peaks of 1.4 at 7.2 eV and 2.8 at 10.6 eV.", "The onsets share the error of HSE06's gap. In our tests on crystals other than halides to which it gave 4 to 6 eV, HSE06 missed 14 measured band gaps by 0.4 eV on average, nearly always too narrow, and 28 edges of absorption by as much, either way."]}, "run_times": {"this_property": ["HSE06 single point with band energies (40 atoms, 16 k-points, bands at 6 k-points): 26 s on 16 vCPUs (AMD EPYC).", "r²SCAN single point with independent-particle optics, 2 runs (40 atoms, 54 k-points): 9 s (1 k-point for the optics, 63 empty bands) and 2.4 min (91 empty bands) on 16 vCPUs (AMD EPYC).", "Together these used 48 vCPU-minutes."]}}